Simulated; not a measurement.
{"subject": "InGaZnO₄ with Si on 25% of the Zn sites (3.1×10²¹ cm⁻³)", "series": ["Dopants on 25% of the Zn sites of InGaZnO₄ (3.1×10²¹ cm⁻³)", "Si on Zn in InGaZnO₄"], "host": {"name": "InGaZnO₄", "space_group": "R3m", "conventional_vectors_ang": {"a": [-1.655, 2.867, 0.0], "b": [3.311, 0.0, 0.0], "c": [0.0, 0.0, -25.765]}, "about": "Its lattice was relaxed beforehand in our DFT code, with r²SCAN. It's a crystal with its Ga and Zn in separate layers. Real IGZO has those mixed, and in transistors is mostly amorphous.", "conduction_edge_at": "Γ", "valence_edge_at": "0.33 of the way from Γ to Z"}, "cell": {"about": "One neutral dopant in a periodic cell with the undoped lattice, so the dopants form an ordered array, all of them substitutional, with no pairs, clusters or compensating defects. It doesn't show whether so much can be dissolved, or how much of it would be active in a real sample. In particular, one neutral dopant can't form a negative DX centre by taking another's electron.", "formula": "Zn3In4Ga4O16Si", "nearest_dopants_apart_ang": 6.6, "vectors_ang": [[-3.311, 5.734, 0.0], [6.621, 0.0, 0.0], [0.0, -3.823, -8.588]]}, "structure": {"method": "r²SCAN in VASP 6.6.1 (our patched build), on a k-mesh of 4×4×4, shifted off Γ, with our own optimiser. PBEsol first relaxed 6 starts with no symmetry in a cell of 63 atoms: the dopant on its site, with its neighbours moved out or in, with a bond broken in either of two ways, and shaken. r²SCAN then relaxed the lowest few there, each with the symmetry that it nearly had, and the best once more with no symmetry and a bond stretched. That search was repeated in a cell of 28 atoms, where free electrons cost more, and its best form, if new, was tried too. The lowest, and up to five others that might be lower at this concentration, were then relaxed in this cell. A form with less symmetry is taken only if it's lower by about 0.03 eV. In r²SCAN, a dopant whose valence differs from the replaced atom's began with a moment, and unless one is given lost it, or was lower without it. A hybrid's own relaxation, which wasn't run, might trap a carrier that this leaves free.", "known_error": "The search can miss a lower form for a dopant with two or more spare electrons. ", "site": "Zn site, beside 4 O", "point_group": "3m", "keeps_the_site's_symmetry": true, "dopant's_move_ang": 0.08, "bonds_ang": ["O 1.657", "O 1.657", "O 1.657", "O 1.659"], "the_replaced_atom's_bonds_ang": ["O 1.969", "O 1.993", "O 1.993", "O 1.993"], "atoms_near_the_dopant_ang": ["Si 0.000 0.000 0.000", "O 1.367 -0.789 0.505", "O -1.367 -0.789 0.505", "O 0.000 1.578 0.505", "O 0.000 0.000 -1.660", "O 0.000 0.000 2.743", "Ga 1.648 -0.951 2.704", "Ga -1.648 -0.951 2.704", "Ga 0.000 1.902 2.704"]}, "lattice_strain": {"method": "r²SCAN in VASP 6.6.1 (our patched build): the doped cell's stress, less the undoped cell's and corrected for the plane waves' cutoff and the forces left on its atoms, over the host's stiffness. This is the strain that would free the cell, to first order, averaged over the dopant's orientations. It includes the free carriers' own effect. The bands below are at the undoped lattice, and the gap's further change is the undoped host's under this strain, in r²SCAN.", "known_error": "Against measured lattices, for 17 dopants in Si, Ge, diamond, GaAs, GaSb and two oxides, the median error in the strain over the dopants' density was 0.25 Å³, or 9%, with every sign right, which passed our check. In those oxides, Nb's in SrTiO₃ was 1% too large, and Sn's in In₂O₃ 37% too small. It has no layered host.", "mean_linear_strain_percent": 0.449, "by_axis_percent": {"across c": 0.519, "along c": 0.308}, "linear_strain_over_the_dopants'_density_ang3": 1.46, "gap's_further_change_eV": -0.048}, "bands": {"method": "Each method is a self-consistent run in VASP 6.6.1 (our patched build) on the structure above, with a Gaussian smearing of 0.08 eV and no spin–orbit coupling. Our own script unfolds its orbitals by projecting them on the host's Bloch states. A doped cell's band edge is where most of the weight of the host's edge state has gone, so the dopant's own states may lie in the gap beyond it. Where the dopant splits degenerate states, an edge or valley is the mean of those that fold onto one k-point of the cell. Changes are from the same cell with no dopant, and an edge's own shift is against the mean potential at the cores of the host's atoms beyond the dopant's neighbours. A share on an atom is that of the weight within all the atoms' spheres. Carriers count as free where over half of their orbital (or 35%, if that gives a whole number of them) lies on the host's few states nearest the edge, or nearly all on its nearest dozen, and the edge itself holds some. Two filled orbitals that share one such state evenly count as one. The plane waves reach 430 eV, with the PAW files Ga_d_GW, In_d_GW, O_GW, Si_GW and Zn_GW. The undoped host's Fermi surface for that many carriers comes from fine k-meshes of its primitive cell, in the same method, at 0 K, and gives the rigid bands' values. The unfolded band's shift and slope at one pair of k-points then give the values with the dopant, and those with the same carriers in a uniform background in its place. Those points lie away from the array's Bragg planes, on HSE06's surface for the nearest of 0.5, 1, 2 or 3 carriers in the cell. An ordered array also slows an orbital just by mixing in the host's states that it folds nearby, as a random alloy wouldn't. So the slope is divided by that which the same mixture of up to 14 of the nearest would have in the rigid bands. The Fermi level and the edges keep the array's repulsion between those states, except among nearly level ones, whose mean is taken. The optical mass is ne²/ε₀ωp², with ωp unscreened, so a measured plasma edge lies lower by about √ε∞. It has no enhancement by phonons. None of these functionals has the carriers' dynamical screening, which narrows a real doped crystal's gap, and only the hybrid has part of their exchange. The absorption edge is the lowest vertical transition that the carriers don't block, whether or not it's allowed, with no excitons or band tails. The band that holds no carriers is taken to shift as its edge does. The array folds host states near the conduction edge onto each other, and the dopant's self-consistent potential mixes them. The scattering potential is the root-mean-square matrix element between those that first become nearly level, about 2.69 eV from the edge and 1.12 Å⁻¹ apart, times the cell's volume. Where a second band is nearly level at the same wavevector, the mean includes the element with it too, which may be zero by symmetry. In the Born approximation the rate of scattering between them goes as its square. It isn't a mobility, and says nothing of scattering between other states. It's left out where the dopant mixes them strongly with further levels.", "known_error": "The masses missed our check against measured plasma energies: for 10 pairs of host and dopant, HSE06's median error was 32%, and the meta-GGAs' 19 to 34%. In HSE06, Mo in In₂O₃ got no mass, and counts as a miss. P in Ge was within 1%, Sn in In₂O₃ about 10% too light, C in GaAs 45% too heavy, and Nb in SrTiO₃ 65% too light. Two labs' masses for Al in ZnO themselves differ by a factor of 1.8. The rise of the absorption edge, or of the Fermi level over the valence edge, missed our check: for 10 donors in oxides and GaN, HSE06's was always above the measured one, by a median of 0.24 eV, or 82%, and the meta-GGAs' by 0.23 to 0.29 eV. It had the right order in 39 of the 41 pairs of one lab's samples that differ by over 0.05 eV. The gap's narrowing by carriers missed our check: for Si in β-Ga₂O₃ and Zn in GaAs, HSE06 gave only about 12% of that inferred from measurements, and the meta-GGAs about 5%. In our tests on F in ZnO and Al in Si, a cutoff of 620 eV with finer grids moved the meta-GGAs' change of gap, Fermi level and mass by at most 1%. For Al in 54 atoms of Si, a finer k-mesh moved HSE06's by 3%, 1% and under 1%. The array's shape matters. For 147 dopants in two shapes of cell, scaled to one concentration, r²SCAN's change of gap differed by a median of 0.012 eV (28% of it), and for one in ten by over 0.04 eV, or more than its own size. Between two shapes of cell, for 120 donors and acceptors in r²SCAN, the dopant's effect on the Fermi level differed by a median of 0.006 eV (2% of its depth), and for one in ten by over 0.04 eV (9%). Its effect on the mass differed by under 4% of the mass for nine in ten. ", "HSE06, a screened hybrid": {"k_mesh": "3×3×3, through Γ", "spin": "It was run without spin.", "outcome": "Each dopant gives 2 free electrons to the host's conduction band, or 6.1×10²¹ cm⁻³.", "undoped_gap_eV": 2.996, "conduction_edge": {"shift_eV": -0.682, "weight_kept_percent": 95, "on_the_dopant_percent": 1.6}, "valence_edge": {"note": "It isn't well defined, since the dopant spreads its weight over levels that lie well apart.", "split_between": [{"shift_eV": -1.117, "weight_percent": 17}, {"shift_eV": -0.332, "weight_percent": 23}]}, "free_electrons": {"with_the_dopant": {"fermi_level_above_the_conduction_edge_eV": 2.803, "optical_mass_in_electron_masses": 0.774, "unscreened_plasma_energy_eV": 3.31}, "undoped_in_a_uniform_background": {"gap_change_eV": -0.433, "fermi_level_above_the_conduction_edge_eV": 2.959, "absorption_edge's_rise_eV": 2.527, "optical_mass_in_electron_masses": 0.705, "unscreened_plasma_energy_eV": 3.46}, "undoped_with_rigid_bands": {"fermi_level_above_the_conduction_edge_eV": 2.748, "absorption_edge's_rise_eV": 2.749, "optical_mass_in_electron_masses": 0.763, "optical_mass_by_axis": {"across c": 0.673}, "unscreened_plasma_energy_eV": 3.33, "states_at_the_fermi_level_per_eV_cm3": 5.3e+21}}, "band_at_the_fermi_surface": {"slope_over_the_undoped_band's": 0.99, "with_only_the_seven_nearest_put_down_to_the_array": 0.96, "with_the_array's_own_slowing": 0.92, "weight_kept_percent": 81, "on_the_dopant_percent": 1.5, "mostly_in_its_shell": "s", "on_the_replaced_atom_when_undoped_percent": 2.0}, "scattering_potential_for_electrons_eV_ang3": 19.0, "notes": ["The dopant's effect on the Fermi level's depth is uncertain. Against the uniform background it's -0.16 eV by the sampled k-points, but -0.08 eV by the two cells' own k-meshes, of a depth of 2.80 eV."]}, "r²SCAN, a meta-GGA": {"k_mesh": "6×6×6, shifted off Γ", "spin": "It was run without spin.", "outcome": "Each dopant gives 2 free electrons to the host's conduction band, or 6.1×10²¹ cm⁻³.", "undoped_gap_eV": 1.748, "conduction_edge": {"shift_eV": -0.265, "weight_kept_percent": 95, "on_the_dopant_percent": 1.6}, "valence_edge": {"note": "It isn't well defined, since the dopant spreads its weight over levels that lie well apart.", "split_between": [{"shift_eV": -1.166, "weight_percent": 18}, {"shift_eV": -0.41, "weight_percent": 28}]}, "free_electrons": {"with_the_dopant": {"fermi_level_above_the_conduction_edge_eV": 2.554, "optical_mass_in_electron_masses": 0.881, "unscreened_plasma_energy_eV": 3.1}, "undoped_in_a_uniform_background": {"gap_change_eV": -0.028, "fermi_level_above_the_conduction_edge_eV": 2.722, "absorption_edge's_rise_eV": 2.695, "optical_mass_in_electron_masses": 0.784, "unscreened_plasma_energy_eV": 3.28}, "undoped_with_rigid_bands": {"fermi_level_above_the_conduction_edge_eV": 2.683, "absorption_edge's_rise_eV": 2.684, "optical_mass_in_electron_masses": 0.795, "optical_mass_by_axis": {"across c": 0.706}, "unscreened_plasma_energy_eV": 3.26, "states_at_the_fermi_level_per_eV_cm3": 5.6e+21}}, "band_at_the_fermi_surface": {"slope_over_the_undoped_band's": 0.9, "with_only_the_seven_nearest_put_down_to_the_array": 0.88, "with_the_array's_own_slowing": 0.83, "weight_kept_percent": 79, "on_the_dopant_percent": 1.4, "mostly_in_its_shell": "s", "on_the_replaced_atom_when_undoped_percent": 1.9}, "scattering_potential_for_electrons_eV_ang3": 13.0, "notes": ["The dopant's effect on the Fermi level's depth is uncertain. Against the uniform background it's -0.17 eV by the sampled k-points, but -0.12 eV by the two cells' own k-meshes, of a depth of 2.55 eV."]}, "TASK, a meta-GGA made for band gaps": {"k_mesh": "6×6×6, shifted off Γ", "spin": "It was run without spin.", "outcome": "Each dopant gives 2 free electrons to the host's conduction band, or 6.1×10²¹ cm⁻³.", "undoped_gap_eV": 2.669, "conduction_edge": {"shift_eV": -0.419, "weight_kept_percent": 95, "on_the_dopant_percent": 1.5}, "valence_edge": {"note": "It isn't well defined, since the dopant spreads its weight over levels that lie well apart.", "split_between": [{"shift_eV": -1.251, "weight_percent": 18}, {"shift_eV": -0.443, "weight_percent": 28}]}, "free_electrons": {"with_the_dopant": {"fermi_level_above_the_conduction_edge_eV": 2.495, "optical_mass_in_electron_masses": 0.855, "unscreened_plasma_energy_eV": 3.15}, "undoped_in_a_uniform_background": {"gap_change_eV": -0.173, "fermi_level_above_the_conduction_edge_eV": 2.687, "absorption_edge's_rise_eV": 2.515, "optical_mass_in_electron_masses": 0.76, "unscreened_plasma_energy_eV": 3.34}, "undoped_with_rigid_bands": {"fermi_level_above_the_conduction_edge_eV": 2.621, "absorption_edge's_rise_eV": 2.621, "optical_mass_in_electron_masses": 0.781, "optical_mass_by_axis": {"across c": 0.683}, "unscreened_plasma_energy_eV": 3.29, "states_at_the_fermi_level_per_eV_cm3": 5.4e+21}}, "band_at_the_fermi_surface": {"slope_over_the_undoped_band's": 0.91, "with_only_the_seven_nearest_put_down_to_the_array": 0.88, "with_the_array's_own_slowing": 0.83, "weight_kept_percent": 77, "on_the_dopant_percent": 1.6, "mostly_in_its_shell": "s", "on_the_replaced_atom_when_undoped_percent": 1.9}, "scattering_potential_for_electrons_eV_ang3": 21.0, "notes": ["The dopant's effect on the Fermi level's depth is uncertain. Against the uniform background it's -0.19 eV by the sampled k-points, but -0.15 eV by the two cells' own k-meshes, of a depth of 2.50 eV."]}, "LAK, a meta-GGA made for gaps and bonding": {"k_mesh": "6×6×6, shifted off Γ", "spin": "It was run without spin.", "outcome": "Each dopant gives 2 free electrons to the host's conduction band, or 6.1×10²¹ cm⁻³.", "undoped_gap_eV": 1.981, "conduction_edge": {"shift_eV": -0.239, "weight_kept_percent": 95, "on_the_dopant_percent": 1.6}, "valence_edge": {"note": "It isn't well defined, since the dopant spreads its weight over levels that lie well apart.", "split_between": [{"shift_eV": -1.181, "weight_percent": 18}, {"shift_eV": -0.419, "weight_percent": 28}]}, "free_electrons": {"with_the_dopant": {"fermi_level_above_the_conduction_edge_eV": 2.534, "optical_mass_in_electron_masses": 0.86, "unscreened_plasma_energy_eV": 3.14}, "undoped_in_a_uniform_background": {"gap_change_eV": 0.035, "fermi_level_above_the_conduction_edge_eV": 2.691, "absorption_edge's_rise_eV": 2.727, "optical_mass_in_electron_masses": 0.769, "unscreened_plasma_energy_eV": 3.32}, "undoped_with_rigid_bands": {"fermi_level_above_the_conduction_edge_eV": 2.663, "absorption_edge's_rise_eV": 2.664, "optical_mass_in_electron_masses": 0.779, "optical_mass_by_axis": {"across c": 0.694}, "unscreened_plasma_energy_eV": 3.3, "states_at_the_fermi_level_per_eV_cm3": 5.5e+21}}, "band_at_the_fermi_surface": {"slope_over_the_undoped_band's": 0.91, "with_only_the_seven_nearest_put_down_to_the_array": 0.88, "with_the_array's_own_slowing": 0.84, "weight_kept_percent": 79, "on_the_dopant_percent": 1.5, "mostly_in_its_shell": "s", "on_the_replaced_atom_when_undoped_percent": 2.0}, "scattering_potential_for_electrons_eV_ang3": 16.0, "notes": ["The dopant's effect on the Fermi level's depth is uncertain. Against the uniform background it's -0.16 eV by the sampled k-points, but -0.12 eV by the two cells' own k-meshes, of a depth of 2.53 eV."]}}, "run_times": ["PBEsol relaxation of a doped cell in VASP, 12 runs (28 to 63 atoms): 69 to 701 s each on 8 vCPUs (AMD EPYC, Intel Xeon).", "r²SCAN relaxation of a doped cell in VASP, 9 runs (63 atoms): 1,514 to 4,230 s each on 32 vCPUs (AMD EPYC).", "r²SCAN relaxation of a doped cell in VASP, 4 runs (28 atoms): 577 to 2,768 s each on 16 vCPUs (AMD EPYC, Intel Xeon).", "r²SCAN relaxation of a doped cell in VASP, 2 runs (28 atoms): 1,256 to 2,269 s each on 8 vCPUs (AMD EPYC).", "r²SCAN bands of the doped cell in VASP (28 atoms): 502 s on 16 vCPUs (AMD EPYC).", "r²SCAN stress of the doped cell in VASP (28 atoms): 530 s on 16 vCPUs (Intel Xeon).", "r²SCAN stress of the undoped cell in VASP (28 atoms): 1,023 s on 16 vCPUs (AMD EPYC).", "r²SCAN bands of the undoped cell in VASP (28 atoms): 844 s on 16 vCPUs (AMD EPYC).", "r²SCAN bands of the undoped cell with carriers in a uniform background in VASP (28 atoms): 674 s on 16 vCPUs (AMD EPYC).", "TASK bands of the doped cell in VASP (28 atoms): 525 s on 16 vCPUs (AMD EPYC).", "TASK bands of the undoped cell in VASP (28 atoms): 1,051 s on 16 vCPUs (AMD EPYC).", "TASK bands of the undoped cell with carriers in a uniform background in VASP (28 atoms): 939 s on 16 vCPUs (AMD EPYC).", "LAK bands of the doped cell in VASP (28 atoms): 301 s on 16 vCPUs (AMD EPYC).", "LAK bands of the undoped cell in VASP (28 atoms): 694 s on 16 vCPUs (AMD EPYC).", "LAK bands of the undoped cell with carriers in a uniform background in VASP (28 atoms): 767 s on 16 vCPUs (AMD EPYC).", "HSE06 bands of the doped cell in VASP (28 atoms): 1,756 s on 32 vCPUs (Intel Xeon).", "HSE06 bands of the undoped cell in VASP (28 atoms): 2,846 s on 32 vCPUs (AMD EPYC).", "HSE06 bands of the undoped cell with carriers in a uniform background in VASP (28 atoms): 1,733 s on 32 vCPUs (Intel Xeon)."]}